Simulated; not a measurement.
{"formula": "LaTh3N4", "space_group": "Cmmm", "property": "plasma frequency and Fermi velocity", "method": {"name": "r²SCAN", "program": "The DFT code and BoltzTraP2 26.3.1", "known_error": "In our tests on 28 metals, its plasma frequencies missed the measured ones by 13% in the median and were mostly too high, most of all in the magnets Fe and FeSn, at 1.7 and 2.6 times the measured."}, "notes": ["BoltzTraP2 interpolated the bands from 4394 irreducible k-points. The sums over the Fermi surface are at 300 K, without spin–orbit coupling. The plasma frequency is Drude's, unscreened. All electrons are taken to have one mean free path λ, which isn't calculated. Correlations that make electrons heavier are left out."], "values": {"plasma_frequency_eV": 4.79, "rms_fermi_velocity_1e5_m_per_s": 6.43, "resistivity_times_mean_free_path_1e-16_ohm_m2": 14.6, "lowest_plasma_frequency_eV": 4.63, "highest_plasma_frequency_eV": 4.93, "resistivity_times_mean_free_path_along_best_axis_1e-16_ohm_m2": 14.3, "resistivity_times_mean_free_path_along_worst_axis_1e-16_ohm_m2": 14.9}, "structure": {"cell": {"a": 7.351, "b": 10.4, "c": 3.676}, "sites": [["La", "2a", 0, 0, 0], ["Th", "2b", 0.5, 0, 0], ["Th", "4f", 0.25, 0.25, 0.5], ["N", "4h", 0.2665, 0, 0.5], ["N", "4i", 0, 0.2575, 0]], "relaxed_in": "r²SCAN", "starting_structure": "a calculated one from the Alexandria database"}, "ground_state": {"method": "r²SCAN", "program": "dft", "energy_above_hull_meV_per_atom": 8, "magnetic_order": "none"}, "notes_on_the_results": {"notes": ["The plasma frequency is 4.93 eV along c, 4.82 along b and 4.63 along a, with a root mean square of 4.79. On their own k-mesh, these sums have 0.37 states per eV and atom at the Fermi level.", "The resistivity times λ is 14.3 × 10⁻¹⁶ Ω m² along c, 14.6 along b and 14.9 along a, with a harmonic mean of 14.6."]}, "run_times": {"this_property": ["r²SCAN single point with band energies (8 atoms, 324 k-points, bands at 100 k-points): 10 s on 4 vCPUs (AMD EPYC).", "r²SCAN single point with band energies, 9 runs (8 atoms, 324 k-points): from 6 s (bands at 320 k-points) to 20 s (bands at 2,197 k-points) on 16 vCPUs, summing to 1.7 min.", "BoltzTraP2, band interpolation and Boltzmann transport, 4 runs (8 atoms, 4 bands): from 5 s (100 irreducible k-points) to 15 s (1,612 irreducible k-points) on 4 vCPUs (AMD EPYC), summing to 32 s.", "BoltzTraP2, band interpolation and Boltzmann transport (8 atoms, 4 bands, 4,394 irreducible k-points): 69 s on 32 vCPUs (AMD EPYC).", "Together these used 67 vCPU-minutes."]}}